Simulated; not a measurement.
{"formula": "Al4SbAs3", "space_group": "P-43m", "property": "point defect", "of": {"defect": "Sb on Al's site"}, "method": {"name": "HSE06 supercell at one k-point, with the atoms held where r²SCAN+rVV10 left them after a search in PBEsol, and corrected for its size", "program": "VASP 6.6.1, with our DFT code for the band gap and the permittivities, and pydefect 0.10.1 for the correction", "known_error": "This sort of defect wasn't checked systematically, but donors' levels deeper than 0.1 eV were 0.3 eV from measured ones on average, and anion vacancies' 0.5 eV."}, "notes": ["Charges from +2 to −2 were calculated, in a supercell of 48 atoms whose images lie 10.0 Å apart. There, at one mean-value k-point, away from Γ, VASP relaxed 18 defect structures with PBEsol, and then, with r²SCAN+rVV10, the best at each charge that the defect held. A relaxation stops, often at its first step in the second functional, once it is predicted to gain under 4 meV more in the first or 8 meV in the second, and that gain is counted. One that runs out of steps may have up to 50 meV left. The size correction (after Kumagai and Oba) uses a static permittivity of 10.7.", "Only the nearest neighbours are listed, so longer bonds may be left out.", "The remaining notes are on the crystal's structure and ground state.", "Without spin–orbit coupling, a narrow gap in r²SCAN+rVV10 of a compound of Sb, Te, Hg or Tl can be too wide as well as too narrow.", "With spin–orbit coupling a gap in r²SCAN+rVV10 is usually too narrow, so it needn't be nearer the real one than the gap without."], "structure": {"cell": {"a": 5.79}, "sites": [["Al", "4e", 0.2591, 0.2591, 0.2591], ["Sb", "1a", 0, 0, 0], ["As", "3c", 0, 0.5, 0.5]], "relaxed_in": "r²SCAN+rVV10", "starting_structure": "an ordered model of a disordered alloy, made by putting other elements into a structure from the Materials Project or the Crystallography Open Database and relaxing it with the learned potential PET-OMat"}, "values": {"host_band_gap_eV": 1.36, "stable_charges": [2, 1, 0], "transition_levels": [{"charges": "+2/+1", "above_valence_band_eV": 0.74, "below_conduction_band_eV": 0.61}, {"charges": "+1/0", "above_valence_band_eV": 1.09, "below_conduction_band_eV": 0.27}]}, "ground_state": {"method": "r²SCAN+rVV10", "program": "our DFT code", "energy_above_hull_meV_per_atom": 30, "magnetic_order": "none"}, "repeats": [{"of": "the study of a defect in HSE06", "report": ["Our DFT code repeated one HSE06 run for each charge that counts, on the structure that was picked from VASP's runs, with its own PAW files. Counting from the valence-band top, it has (+2/+1) at 0.71 eV (0.74 eV); (+1/0) at 1.05 eV (1.09 eV). VASP's values are in brackets. The gap, the step from the supercell's k-point to the true valence-band top and the permittivity weren't repeated. Our DFT code's orbitals weren't examined, so VASP's runs decide which states count.", "VASP finds no acceptor level, and the states that our DFT code repeated give none."], "run_times": {"this_calculation": ["Our DFT code, HSE06 single point, 5 runs (48 atoms, 1 k-point): from 37 s to 91 s (spin-polarised, charged cell) on 16 vCPUs (AMD EPYC), summing to 4.9 min.", "pydefect, finite-size charge corrections, 3 runs: 2 s each on 4 vCPUs (Intel Xeon), summing to 6 s.", "Our DFT code, r²SCAN+rVV10 single point with band energies (8 atoms, 5×5×5 k-mesh, bands at 26 k-points): 10 s on 4 vCPUs (AMD EPYC).", "Together these used 79 vCPU-minutes."]}}], "notes_on_the_results": {"notes": ["VASP then ran HSE06 on four of the defect's structures and on the perfect cell, with the atoms held. Those are the states that were stable in r²SCAN or might become so, and the hybrid hasn't tested any other charge. The valence-band top is the perfect cell's highest level, moved by r²SCAN's step from its k-point to the true top, and the gap of 1.4 eV is HSE06's by our DFT code. These values leave out spin–orbit coupling, which narrows the ground state's gap by 0.14 eV.", "As the Fermi level rises through the gap, the defect's charge goes from +2 to +1, then 0. (+2/+1) lies 0.74 eV above the valence-band top and 0.61 eV below the conduction-band bottom. (+1/0) lies 1.09 eV above the valence-band top and 0.27 eV below the conduction-band bottom. No negative state was found to be stable in the gap.", "Counting from the valence-band top, the study from r²SCAN+rVV10's energies, in the same gap, has (+2/+1) at 0.62 eV; (+1/0) at 1.01 eV.", "At a charge of +2, it has 3 As at 2.64 Å and 1 Sb at 2.77 Å, where Al had 3 As at 2.48 Å and 1 Sb at 2.60 Å. At a charge of +1, with one unpaired electron and 80% of the atoms' spin on three As and one Sb, it has 3 As at 2.71 Å and 1 Sb at 2.80 Å, where Al had 3 As at 2.48 Å and 1 Sb at 2.60 Å. At a charge of 0, it has 3 As at 2.74 to 2.78 Å and 1 Sb at 2.84 Å, where Al had 3 As at 2.48 Å and 1 Sb at 2.60 Å, and lies 0.4 Å off the site."]}, "run_times": {"this_property": ["Our DFT code, r²SCAN single point, 2 runs (8 atoms): 7 s (54 k-points) and 8 s (256 k-points) on 4 vCPUs (AMD EPYC).", "Our DFT code, r²SCAN single point with band energies, 3 runs (8 atoms): from 5 s (54 k-points, bands at 2 k-points) to 8 s (54 k-points, bands at 19 k-points) on 4 vCPUs (AMD EPYC), summing to 19 s.", "Our DFT code, HSE06 single point with band energies (8 atoms, 5×5×5 k-mesh, bands at 1 k-point): 29 s on 16 vCPUs (AMD EPYC).", "Our DFT code, r²SCAN DFPT Γ-point phonons, permittivity and Born charges with their ground state (8 atoms, 108 k-points, 500-point k-mesh for the density and further k-points of its own for the field's response): 20 s on 16 vCPUs (AMD EPYC).", "pydefect, finite-size charge corrections, 25 runs: 2 to 3 s each on 4 vCPUs, summing to 52 s.", "Its runs, timed or not, include those on the perfect crystal, and the semilocal search for the defect's structures."]}}